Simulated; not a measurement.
{"material": "amorphous Ge₄₀Sb₂₃Te₃₇", "nominal_atomic_percent": {"Ge": 40.0, "Sb": 23.0, "Te": 37.0}, "how_its_cells_were_made": "A learned potential (a NEP) cooled 6 melts of about 100 atoms (starting temperature 1200 K) at 0.7 K/ps, under 0.3 GPa, and another, PET-MAD, annealed them. VASP, in r²SCAN+rVV10 without spin, then relaxed each glass's atoms and volume at 0 K. The melts were cooled under a load, which was chosen to bring six trial glasses near their measured densities. So fast a quench leaves more disorder than a real glass has, and the composition may really crystallise or unmix.", "cell": "Number 5 of 6. One cell's values scatter about the glass's.", "atoms_in_the_cell": {"Ge": 39, "Sb": 22, "Te": 36}, "structure": {"method": "A learned potential's quench, last relaxed in r²SCAN+rVV10 by our DFT code.", "cubic_cell_side_angstrom": 14.325, "positions_angstrom": {"Ge": [[4.57, 8.91, 9.23], [4.87, 4.91, 2.67], [0.99, 5.33, 1.58], [4.31, 9.96, 13.14], [13.3, 6.58, 10.18], [10.48, 10.85, 13.43], [9.28, 9.01, 2.6], [0.6, 2.9, 1.96], [11.23, 4.84, 7.33], [3.36, 2.78, 7.31], [2.18, 11.77, 12.98], [2.42, 2.25, 3.59], [0.0, 2.17, 13.93], [10.7, 1.5, 3.05], [5.33, 1.48, 6.59], [7.2, 5.72, 2.3], [9.06, 2.48, 4.79], [6.86, 10.51, 6.03], [9.1, 13.62, 6.78], [1.01, 4.06, 12.68], [12.76, 11.08, 1.6], [6.35, 5.01, 5.86], [9.39, 8.29, 8.92], [4.9, 11.79, 7.04], [0.63, 14.06, 13.62], [6.61, 2.77, 4.92], [5.13, 13.66, 5.42], [3.84, 12.87, 3.46], [8.23, 8.21, 11.2], [3.46, 10.45, 3.97], [3.32, 5.6, 0.92], [9.57, 5.72, 8.96], [3.99, 12.71, 0.96], [8.74, 2.91, 11.04], [7.87, 2.48, 8.8], [9.45, 1.7, 7.09], [4.0, 11.44, 9.41], [11.73, 2.38, 7.57], [6.05, 0.88, 8.88]], "Sb": [[11.66, 8.44, 13.16], [6.73, 10.62, 0.2], [6.95, 4.94, 8.45], [12.37, 8.67, 4.8], [12.22, 1.78, 10.11], [4.48, 0.91, 11.17], [1.62, 0.45, 10.53], [10.92, 0.28, 0.41], [10.28, 13.91, 10.29], [7.97, 6.74, 4.68], [5.03, 2.25, 2.79], [2.71, 7.1, 8.3], [13.29, 0.84, 5.97], [10.7, 11.76, 7.97], [1.62, 9.29, 2.28], [6.57, 2.51, 14.05], [3.71, 4.45, 9.49], [3.98, 5.99, 4.98], [9.42, 6.58, 12.97], [7.75, 7.74, 0.65], [10.98, 4.36, 10.95], [1.88, 4.04, 5.54]], "Te": [[10.01, 10.18, 5.39], [8.38, 0.76, 12.46], [6.54, 13.43, 0.81], [14.14, 6.17, 13.7], [11.78, 9.01, 10.37], [1.36, 7.92, 10.58], [0.87, 3.85, 10.08], [8.24, 10.79, 12.0], [0.79, 6.88, 3.66], [13.98, 10.93, 4.06], [12.85, 3.13, 3.59], [2.96, 0.69, 0.21], [9.65, 11.51, 1.53], [11.33, 13.71, 4.54], [6.89, 4.52, 12.03], [10.22, 4.98, 4.79], [1.46, 11.79, 10.29], [13.28, 12.8, 7.69], [2.67, 10.31, 6.43], [0.14, 10.25, 13.8], [11.63, 7.89, 2.15], [11.98, 12.78, 12.3], [8.51, 3.6, 1.48], [7.66, 13.29, 4.58], [6.62, 8.38, 7.71], [3.59, 4.31, 13.04], [5.19, 12.54, 11.53], [7.29, 12.91, 8.69], [5.91, 9.44, 3.73], [13.44, 13.77, 1.59], [11.81, 2.82, 13.89], [1.98, 0.57, 7.76], [5.49, 7.93, 11.54], [4.01, 8.13, 0.9], [1.67, 14.12, 4.21], [13.34, 6.44, 7.47]]}}, "density": {"method": "The volume that VASP's r²SCAN+rVV10 gave after the learned potential's quench.", "known_error": "It was about 4% under the measured density in 32 chalcogenide glasses and films.", "g_per_cm3": 5.71}, "thermal_conductivity": {"method": "Calculated by the harmonic theory of Allen and Feldman, in r²SCAN+rVV10 without spin, by our plane-wave PAW DFT code. That relaxed the cell's atoms again at its volume, to 0.003 eV/Å, and found its force constants by perturbation theory, at 300 eV and Γ. They were interpolated to 4×4×4 wavevectors. The long-ranged forces of the Born charges are left out in this cell, where the filled and empty levels at that k-point, which may be a defect's, lie within 0.5 eV, and the levels there are smeared by 0.05 eV. A mode's diffusivity sums its couplings to the others by the heat flux, and we gave that sum's delta function a Gaussian's standard deviation of 0.34 meV, which is four spacings of the lower half of the modes. The modes have Bose–Einstein statistics, and the structure is frozen at every temperature. Anharmonicity, the long free paths of sound waves, any electrons' heat and a film's interfaces are left out.", "known_error": "It usually reads low, and it failed its check on changes. For about 35 chalcogenide glasses and films at room temperature, it gave a median of about 0.75 of the measured value, and 0.6 to 1.15 for eight in ten. Most bulk selenides read about 0.7, as did Ge₂Sb₂Te₅, the best-measured film, while one laboratory's films and two Te-rich glasses mostly read high. It followed the changes among bulk Ge–Ga–Se glasses, but among like tellurides it did worse than assuming none. Other temperatures are unchecked, and many such glasses soften or crystallise below 600 K.", "at_300_k_w_per_m_k": 0.174, "along_x_y_and_z_at_300_k_w_per_m_k": [0.178, 0.162, 0.182], "by_temperature_w_per_m_k": {"100 K": 0.161, "150 K": 0.169, "200 K": 0.172, "250 K": 0.173, "300 K": 0.174, "400 K": 0.175, "500 K": 0.175, "600 K": 0.175}}, "run_times": ["r²SCAN+rVV10 relaxation, perturbation theory and Allen–Feldman sums in our DFT code (97 atoms): 1,722 s on 16 vCPUs (Intel Xeon)."]}